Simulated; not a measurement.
{"formula": "SrRuIrAs2", "space_group": "I-4m2", "property": "surface energy and work function", "of": {"face": "(1 0 1)", "terminations": ["As, with Ir at 0.42 Å beneath it as cut", "As, with Ru at 0.42 Å beneath it as cut"]}, "method": {"name": "r²SCAN on a slab", "program": "dft", "known_error": "In our r²SCAN tests, work functions were 0.2 eV too low on average and up to 0.7 (37 faces of 16 crystals), and five elements' mean surface energies within 21% of measurement; compounds' are untested."}, "notes": ["The surface stress is rough: in our test on one face of a metal, it went from 0.8 to 1.9 N/m with the mesh and the thickness.", "The cut breaks 15.4 Sr–As (3.36 Å), 7.7 Ru–Ir (2.91 Å), 3.9 Ir–As (2.43 Å) and 3.9 Ru–As (2.43 Å) bonds per nm², for the two new faces together.", "The slab's two sides differ, so its energy and stress are their means, and any pair of numbers is in the order of the terminations.", "The slab is bare and stoichiometric. A learned potential (PET-OMat) chose its cut and starting positions, from which r²SCAN relaxed it, with its middle held. A reconstruction may have been missed, and no other thickness was tried.", "The values leave out spin–orbit coupling."], "values": {"mean_surface_energy_J_per_m2": 1.18, "work_function_eV": [4.27, 4.33], "mean_tensile_surface_stress_averaged_over_directions_N_per_m": 1.2, "outer_atoms_move_out_from_slab_middle_A": [{"As": 0.05}, {"As": 0.06}]}, "structure": {"cell": {"a": 4.109, "c": 11.952}, "sites": [["Sr", "2a", 0, 0, 0], ["Ru", "2c", 0, 0.5, 0.25], ["Ir", "2d", 0, 0.5, 0.75], ["As", "4e", 0, 0, 0.3592]], "relaxed_in": "r²SCAN", "starting_structure": "a calculated one from the Open Quantum Materials Database", "slab": {"atoms": 20, "thickness_A": 15.5, "surface_cell": {"a": 4.11, "b": 6.64, "gamma": 108.0}}}, "ground_state": {"method": "r²SCAN", "program": "dft", "energy_above_hull_meV_per_atom": 0, "magnetic_order": "none"}, "run_times": {"this_property": ["The learned potential PET-OMat, first guess at the structure, which DFT may not use (5 atoms): 8 s on 4 vCPUs (AMD EPYC).", "The learned potential PET-OMat, screening and relaxations of candidate slabs, 3 runs (at most 112 atoms): from 34 s (1 face) to 2.5 min (12 faces) on 16 vCPUs, summing to 4.2 min.", "r²SCAN relaxation in a fixed cell, 4 runs (cell with vacuum): from 63 s (30 atoms, 49 k-points, 5 steps) to 2.2 min (40 atoms, 27 k-points, 8 steps) on 16 vCPUs (AMD EPYC), summing to 6.1 min.", "r²SCAN single point, 6 runs: from 29 s (10 atoms, 1,100 k-points) to 99 s (40 atoms, 70 k-points, cell with vacuum) on 16 vCPUs (AMD EPYC), summing to 6.4 min.", "r²SCAN single point, 2 runs (5 atoms): 72 s (3,332 k-points) and 93 s (2,254 k-points) on 4 vCPUs (AMD EPYC).", "Together these used 4.6 vCPU-hours.", "These runs were for 4 cuts of its faces together."]}}